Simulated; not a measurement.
{"material": "Ce(001) on VB(101) (CrB structure)", "family": "metal films on borides", "design": {"metal": "Ce(001)", "substrate": "VB(101)"}, "interface": "Ce(001) on VB(101) (CrB structure)", "metal_structure": "fcc", "model": "A clean film on a clean face, at 0 K. It is strained to a common cell with at least six of its atoms to a layer, and never to a smaller one or a multiple of that, even where the two lattices match, so it usually meets the face at many different sites. The work of adhesion is the work to part them, or twice the metal's surface energy if that is less. The contact angle follows from it by the Young–Dupré equation.", "method": "r²SCAN+rVV10 with PAW at 450 eV, in the DFT code. The learned potential PET-MAD searched for the face's reconstruction and the film's placing, and DFT relaxed the lowest that it found, with the ceramic's lower half held and the film's outer layers rigid. There is no dipole correction. Each material's crystal and surface energy, and an insulator's band edges, were calculated once beforehand, and aren't among this design's timed runs.", "check_against_measurements": {"summary": "The work of adhesion was compared with published wetting, mostly read at second hand (Samsonov 1973, Passerone 2006 and 2007, and others). Nearly all is of liquid drops, whose works were divided by 0.78, the median ratio of the liquids' measured tensions to the calculated surface energies. On 18 pairs, changes were 1.21 J/m² off, against 1.36 for predicting none. All 18 were calculated to wet fully, though 13 were measured at over 90°, perhaps on oxidised faces. Each value is then twice the metal's surface energy, whatever the substrate. With one disputed pair, Cu on TiB₂, the method is no better than predicting no change. The height is unchecked. Those pairs are all on TiB₂, ZrB₂ and HfB₂, so the other borides are unchecked, as are films of Sb, Bi and compounds.", "properties": {"work of adhesion": {"bar": "missed, with an error in a change of 1.21 J/m² where at most 0.45 was allowed, and 55% of signs right where 80% were needed", "least_change_taken_as_resolved": "1.3 J/m²"}}}, "known_limit": "The work to part is the strained film's, while the metal's surface energy is the unstrained one. The contact angle, the cap on the work of adhesion and any interface energy therefore mix the two, and may be biased where the strain changes the film's area by over 5%, as it does in this cell. The size of that bias wasn't calculated.", "caution": "Some of these results are doubtful; see the notes after them.", "work_of_adhesion_J_per_m2": 2.92, "work_to_part_J_per_m2": 3.47, "work_to_part_before_sides_relax_J_per_m2": 3.8, "work_to_part_by_PET_MAD_J_per_m2": 3.09, "given_back_as_sides_relax_J_per_m2": {"film": 0.27, "ceramic": 0.06}, "contact_angle_degrees": 0, "metal_surface_energy_J_per_m2": 1.46, "ceramic_surface_energy_mean_of_both_faces_J_per_m2": 3.91, "first_layer_above_highest_ceramic_atom_angstrom": 2.0, "first_layer_to_nearest_ceramic_atom": {"Ce–V": {"least_angstrom": 2.7, "mean_angstrom": 2.91, "film_atoms": 10, "film_atoms_near_the_least": 9, "near_means_within_angstrom": 0.35}, "Ce–B": {"least_angstrom": 2.46, "mean_angstrom": 2.74, "film_atoms": 10, "film_atoms_near_the_least": 8, "near_means_within_angstrom": 0.35}}, "in_the_top_angstrom_of_a_cell_of_the_bare_face": "4 B and 2 V", "area_angstrom2": 101.4, "film_principal_strains": [0.0123, -0.0617], "angle_as_laid_between_film_shortest_in_plane_bond_and_face_shortest_repeat_degrees": 15.1, "k_mesh": [3, 2, 1], "crystals": ["VB is indexed in Cmcm, with a = 3.025 Å, b = 7.993 Å, c = 2.954 Å, as DFT relaxed it. It started from the Crystallography Open Database's entry 2107291, which PET-MAD relaxed first."], "structure_relaxed_by_PET_MAD": {"cell_angstrom": [[4.228, 7.993, 0.0], [-8.457, 7.993, 0.0], [0.0, 0.0, 27.808]], "elements": ["V", "V", "V", "V", "V", "V", "B", "B", "B", "B", "B", "B", "V", "V", "V", "V", "V", "V", "B", "B", "B", "B", "B", "B", "V", "V", "V", "V", "V", "V", "B", "B", "B", "B", "B", "B", "V", "V", "V", "V", "V", "V", "B", "B", "B", "B", "B", "B", "V", "V", "V", "B", "B", "B", "V", "V", "V", "B", "B", "B", "V", "V", "V", "V", "V", "V", "B", "B", "B", "B", "B", "B", "V", "V", "V", "V", "V", "V", "B", "B", "B", "B", "B", "B", "V", "V", "V", "V", "V", "V", "B", "B", "B", "B", "B", "B", "Ce", "Ce", "Ce", "Ce", "Ce", "Ce", "Ce", "Ce", "Ce", "Ce", "Ce", "Ce", "Ce", "Ce", "Ce", "Ce", "Ce", "Ce", "Ce", "Ce", "Ce", "Ce", "Ce", "Ce", "Ce", "Ce", "Ce", "Ce", "Ce", "Ce", "Ce", "Ce", "Ce", "Ce", "Ce", "Ce", "Ce", "Ce", "Ce", "Ce"], "positions_angstrom": [[-3.676, 13.201, 5.536], [0.553, 5.207, 5.536], [-3.676, 5.207, 5.536], [-5.79, 6.782, 5.536], [2.667, 6.782, 5.536], [-1.561, 6.782, 5.536], [-7.862, 7.44, 5.5], [0.595, 7.44, 5.5], [-3.634, 7.44, 5.5], [-1.52, 12.542, 5.5], [-5.748, 12.542, 5.5], [-1.52, 4.549, 5.5], [-2.591, 9.149, 6.544], [-6.819, 9.149, 6.544], [1.637, 9.149, 6.544], [-0.477, 10.834, 6.545], [-4.705, 10.834, 6.545], [-0.477, 2.84, 6.545], [-2.584, 11.456, 6.384], [1.644, 3.463, 6.384], [-2.584, 3.463, 6.384], [-0.47, 8.526, 6.384], [-4.698, 8.526, 6.384], [-0.47, 0.533, 6.384], [-1.497, 13.18, 7.592], [2.731, 5.187, 7.592], [-1.497, 5.187, 7.592], [-3.611, 14.796, 7.592], [0.617, 6.803, 7.592], [-3.611, 6.803, 7.592], [-5.718, 7.508, 7.57], [2.738, 7.508, 7.57], [-1.49, 7.508, 7.57], [-3.604, 12.476, 7.57], [0.624, 4.482, 7.57], [-3.604, 4.482, 7.57], [-0.416, 9.174, 8.627], [-4.645, 9.174, 8.627], [-0.416, 1.181, 8.627], [-2.53, 10.809, 8.627], [-6.759, 10.809, 8.627], [-2.53, 2.816, 8.627], [-0.416, 11.488, 8.627], [-4.645, 11.488, 8.627], [-0.416, 3.495, 8.627], [-2.53, 8.496, 8.627], [-6.759, 8.496, 8.627], [1.698, 8.496, 8.627], [-3.556, 13.178, 9.7], [0.664, 5.174, 9.708], [-3.558, 5.176, 9.716], [-7.785, 7.488, 9.706], [0.667, 7.486, 9.701], [-3.556, 7.491, 9.707], [-5.667, 6.819, 9.717], [2.781, 6.814, 9.706], [-1.448, 6.812, 9.713], [-1.442, 12.501, 9.698], [-5.675, 12.497, 9.698], [-1.446, 4.498, 9.707], [-2.468, 9.174, 10.756], [-6.694, 9.169, 10.755], [1.756, 9.16, 10.76], [-0.361, 10.813, 10.747], [-4.584, 10.825, 10.758], [-0.357, 2.796, 10.711], [-2.484, 11.512, 10.736], [1.742, 3.5, 10.743], [-2.491, 3.497, 10.746], [-0.371, 8.482, 10.748], [-4.588, 8.49, 10.756], [-0.371, 0.492, 10.75], [-1.367, 13.169, 11.796], [-5.626, 13.155, 11.773], [-1.395, 5.144, 11.813], [-3.5, 14.856, 11.804], [0.712, 6.811, 11.801], [-3.477, 6.829, 11.819], [-5.6, 7.486, 11.923], [2.827, 7.471, 11.892], [-1.394, 7.49, 11.899], [-3.497, 12.546, 11.878], [0.709, 4.498, 11.893], [-3.514, 4.5, 11.913], [-0.3, 9.199, 12.783], [-4.547, 9.265, 12.787], [-0.319, 1.191, 12.813], [-2.46, 10.82, 12.76], [-6.646, 10.808, 12.808], [-2.427, 2.777, 12.78], [-0.36, 11.421, 12.873], [-4.537, 11.544, 12.883], [-0.341, 3.379, 12.721], [-2.443, 8.554, 12.92], [-6.64, 8.536, 12.869], [1.793, 8.494, 12.896], [-0.4, 15.328, 14.649], [-1.663, 10.161, 15.259], [-4.884, 10.896, 15.447], [-2.919, 13.336, 14.454], [-5.672, 14.365, 14.395], [-8.25, 12.516, 14.79], [-3.265, 16.916, 15.384], [-6.602, 17.492, 15.416], [-1.012, 6.962, 14.537], [0.867, 12.868, 14.66], [-1.934, 6.444, 17.14], [0.229, 9.533, 17.653], [-2.819, 9.037, 17.521], [-0.314, 12.731, 17.146], [-3.473, 12.639, 17.058], [-6.558, 11.419, 17.608], [-1.391, 15.899, 17.314], [-4.547, 15.545, 17.414], [-7.056, 14.093, 17.014], [-5.45, 18.816, 17.608], [0.377, 15.007, 19.998], [-1.737, 11.011, 19.998], [-4.697, 10.211, 19.998], [-2.583, 14.208, 19.998], [-5.543, 13.409, 19.998], [-8.503, 12.609, 19.998], [-3.429, 17.405, 19.998], [-6.389, 16.606, 19.998], [-0.892, 7.813, 19.998], [1.222, 11.81, 19.998], [-1.949, 5.815, 22.308], [0.165, 9.812, 22.308], [-2.794, 9.012, 22.308], [-0.68, 13.009, 22.308], [-3.64, 12.21, 22.308], [-6.6, 11.41, 22.308], [-1.526, 16.206, 22.308], [-4.486, 15.407, 22.308], [-7.446, 14.608, 22.308], [-5.332, 18.604, 22.308]]}, "structure_relaxed_by_DFT": {"cell_angstrom": [[4.228, 7.993, 0.0], [-8.457, 7.993, 0.0], [0.0, 0.0, 27.808]], "elements": ["V", "V", "V", "V", "V", "V", "B", "B", "B", "B", "B", "B", "V", "V", "V", "V", "V", "V", "B", "B", "B", "B", "B", "B", "V", "V", "V", "V", "V", "V", "B", "B", "B", "B", "B", "B", "V", "V", "V", "V", "V", "V", "B", "B", "B", "B", "B", "B", "V", "V", "V", "B", "B", "B", "V", "V", "V", "B", "B", "B", "V", "V", "V", "V", "V", "V", "B", "B", "B", "B", "B", "B", "V", "V", "V", "V", "V", "V", "B", "B", "B", "B", "B", "B", "V", "V", "V", "V", "V", "V", "B", "B", "B", "B", "B", "B", "Ce", "Ce", "Ce", "Ce", "Ce", "Ce", "Ce", "Ce", "Ce", "Ce", "Ce", "Ce", "Ce", "Ce", "Ce", "Ce", "Ce", "Ce", "Ce", "Ce", "Ce", "Ce", "Ce", "Ce", "Ce", "Ce", "Ce", "Ce", "Ce", "Ce", "Ce", "Ce", "Ce", "Ce", "Ce", "Ce", "Ce", "Ce", "Ce", "Ce"], "positions_angstrom": [[-3.676, 13.201, 5.536], [0.553, 5.207, 5.536], [-3.676, 5.207, 5.536], [-5.79, 6.782, 5.536], [2.667, 6.782, 5.536], [-1.561, 6.782, 5.536], [-7.862, 7.44, 5.5], [0.595, 7.44, 5.5], [-3.634, 7.44, 5.5], [-1.52, 12.542, 5.5], [-5.748, 12.542, 5.5], [-1.52, 4.549, 5.5], [-2.591, 9.149, 6.544], [-6.819, 9.149, 6.544], [1.637, 9.149, 6.544], [-0.477, 10.834, 6.545], [-4.705, 10.834, 6.545], [-0.477, 2.84, 6.545], [-2.584, 11.456, 6.384], [1.644, 3.463, 6.384], [-2.584, 3.463, 6.384], [-0.47, 8.526, 6.384], [-4.698, 8.526, 6.384], [-0.47, 0.533, 6.384], [-1.497, 13.18, 7.592], [2.731, 5.187, 7.592], [-1.497, 5.187, 7.592], [-3.611, 14.796, 7.592], [0.617, 6.803, 7.592], [-3.611, 6.803, 7.592], [-5.718, 7.508, 7.57], [2.738, 7.508, 7.57], [-1.49, 7.508, 7.57], [-3.604, 12.476, 7.57], [0.624, 4.482, 7.57], [-3.604, 4.482, 7.57], [-0.416, 9.174, 8.627], [-4.645, 9.174, 8.627], [-0.416, 1.181, 8.627], [-2.53, 10.809, 8.627], [-6.759, 10.809, 8.627], [-2.53, 2.816, 8.627], [-0.416, 11.488, 8.627], [-4.645, 11.488, 8.627], [-0.416, 3.495, 8.627], [-2.53, 8.496, 8.627], [-6.759, 8.496, 8.627], [1.698, 8.496, 8.627], [-3.563, 13.172, 9.694], [0.658, 5.167, 9.709], [-3.561, 5.171, 9.711], [-7.789, 7.492, 9.696], [0.665, 7.489, 9.697], [-3.557, 7.492, 9.714], [-5.671, 6.822, 9.717], [2.775, 6.814, 9.697], [-1.45, 6.811, 9.708], [-1.443, 12.495, 9.69], [-5.679, 12.49, 9.696], [-1.447, 4.493, 9.709], [-2.472, 9.179, 10.742], [-6.697, 9.166, 10.746], [1.753, 9.165, 10.743], [-0.365, 10.804, 10.722], [-4.586, 10.817, 10.74], [-0.359, 2.793, 10.708], [-2.485, 11.508, 10.727], [1.74, 3.491, 10.741], [-2.488, 3.495, 10.747], [-0.372, 8.479, 10.74], [-4.589, 8.487, 10.76], [-0.376, 0.491, 10.74], [-1.382, 13.156, 11.767], [-5.635, 13.152, 11.761], [-1.401, 5.143, 11.813], [-3.522, 14.84, 11.767], [0.703, 6.807, 11.786], [-3.49, 6.822, 11.826], [-5.606, 7.458, 11.953], [2.821, 7.467, 11.874], [-1.398, 7.485, 11.892], [-3.498, 12.537, 11.865], [0.71, 4.492, 11.905], [-3.512, 4.502, 11.909], [-0.304, 9.209, 12.772], [-4.549, 9.268, 12.787], [-0.317, 1.159, 12.812], [-2.455, 10.813, 12.759], [-6.637, 10.782, 12.801], [-2.442, 2.756, 12.781], [-0.374, 11.426, 12.831], [-4.535, 11.547, 12.877], [-0.353, 3.352, 12.759], [-2.438, 8.561, 12.889], [-6.649, 8.514, 12.872], [1.781, 8.492, 12.869], [-0.329, 15.369, 14.72], [-1.582, 10.158, 15.258], [-4.812, 10.831, 15.445], [-2.86, 13.51, 14.369], [-5.709, 14.343, 14.367], [-8.096, 12.625, 14.736], [-3.237, 17.15, 15.367], [-6.528, 17.42, 15.428], [-0.928, 6.99, 14.521], [0.882, 12.848, 14.646], [-1.831, 6.561, 17.087], [0.371, 9.668, 17.696], [-2.739, 9.235, 17.641], [-0.338, 12.686, 17.241], [-3.412, 12.9, 16.973], [-6.387, 11.35, 17.727], [-1.232, 15.951, 17.422], [-4.447, 15.605, 17.448], [-7.127, 14.176, 17.28], [-5.373, 19.023, 17.606], [0.455, 15.056, 19.895], [-1.659, 11.06, 19.895], [-4.619, 10.26, 19.895], [-2.504, 14.257, 19.895], [-5.464, 13.458, 19.895], [-8.424, 12.658, 19.895], [-3.35, 17.454, 19.895], [-6.31, 16.655, 19.895], [-0.813, 7.862, 19.895], [1.301, 11.859, 19.895], [-1.87, 5.864, 22.205], [0.244, 9.86, 22.205], [-2.716, 9.061, 22.205], [-0.602, 13.058, 22.205], [-3.562, 12.259, 22.205], [-6.521, 11.459, 22.205], [-1.447, 16.255, 22.205], [-4.407, 15.456, 22.205], [-7.367, 14.657, 22.205], [-5.253, 18.653, 22.205]]}, "work_of_adhesion_is_capped": "The calculated work to part is larger than the metal's own work of cohesion, so the work of adhesion is the latter. The work to part is the interface's, and a margin of under about 0.1 J/m² doesn't settle which would break first.", "notes_on_the_results": {"warnings": ["The first layer's atoms have moved sideways against one another by 0.8 Å in rms, so that layer has turned or rearranged under the rest of the film, and the results are for that structure. In PET-MAD this placing takes 3.09 J/m² to part, against a median of 3.09 for all 16."]}, "run_times": ["search of a film's placings with PET-MAD (136 atoms): 167 s on 16 vCPUs (AMD EPYC).", "r²SCAN+rVV10 relaxation of a slab, 8 runs (40 to 136 atoms): 3,561 to 6,027 s each on 16 vCPUs (Intel Xeon).", "r²SCAN+rVV10 relaxation of a slab, 2 runs (96 atoms): 116 to 213 s each on 16 vCPUs (Intel Xeon)."]}